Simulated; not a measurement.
{"formula": "Ga1.9Al0.1Se3", "space_group": "Cc", "property": "random alloy", "of": {"alloy": "(Ga1-xAlx)2Se3", "x": 0.05}, "method": {"name": "r²SCAN on a special quasirandom cell of 100 atoms, at 0 K and without the entropy of mixing; the gap is HSE06's without spin–orbit coupling, self-consistent on one k-point, plus what a dense mesh adds in the end members, and with degenerate band edges averaged", "program": "The DFT code, and icet 4.0 for the arrangement", "known_error": "In our tests on 150 semiconductors to which it gave 1 to 4 eV, HSE06 missed the measured gap by 0.3 eV on average, and was up to about 1 eV too narrow in ionic ones."}, "notes": ["A point with no name holds a band edge of an end member, and in the alloy may lie on a valley's slope.", "The gap with spin–orbit coupling is HSE06's, less the 0.04 eV that the coupling takes from the end members' gaps in r²SCAN, in proportion.", "In our tests two codes' mixing energies differed by up to 1.3 meV per atom, which here would be 0.07 eV in the interaction parameter.", "The cell holds only 2 Al atoms, so it is a rough stand-in for a random alloy, above all for the bowing.", "The distances are means over each shared site's 4 nearest atoms.", "Al could take 2 kinds of site, and which it prefers wasn't sought.", "The formation energy is relative to α-Ga, fcc Al and trigonal Se.", "Coordinates of k are in the reciprocal axes of the conventional cell."], "values": {"band_gap_eV": 2.14, "band_gap_with_spin_orbit_eV": 2.1, "gap_type": "direct", "valence_top_at": "Γ", "conduction_bottom_at": "Γ", "gaps_to_the_conduction_edge_at_other_points_eV": {"near k = (0.36, 1, −0.37)": 2.45}, "bowing_at_this_x_eV": 0.35, "end_members_gaps_in_this_structure_eV": {"Ga2Se3": 2.11, "Al2Se3": 3.04}, "mixing_energy_meV_per_atom": 0.3, "interaction_parameter_eV_per_shared_site": 0.016, "formation_energy_eV_per_atom": -0.719, "density_g_per_cm3": 4.91, "volume_Å3_per_atom": 25.18, "volume_above_vegards_law_percent": -0.3, "mean_nearest_neighbour_distances_Å": {"Ga–Se": 2.43, "Al–Se": 2.41}}, "structure": {"cell": {"a": 6.722, "b": 11.814, "c": 6.692, "beta": 108.63}, "sites": [[{"Ga": 0.95, "Al": 0.05}, "4a", 0, 0.0849, 0], [{"Ga": 0.95, "Al": 0.05}, "4a", 0.0319, 0.2516, 0.5035], ["Se", "4a", 0.1339, 0.4151, 0.3633], ["Se", "4a", 0.1448, 0.2566, 0.8899], ["Se", "4a", 0.162, 0.0784, 0.385]], "relaxed_in": "r²SCAN", "starting_structure": "one between the relaxed Ga2Se3 and Al2Se3, both begun in the structure of Ga2Se3, which is a measured one from the Crystallography Open Database"}, "ground_state": {"method": "r²SCAN", "program": "dft", "energy_above_hull_meV_per_atom": 0}, "notes_on_the_results": {"notes": ["The bowing is of the gap at Γ, which is 2.11 eV in Ga2Se3 and 3.11 in Al2Se3.", "The structure is the supercell's average, in Ga2Se3's symmetry, and the atoms lie up to 0.03 Å from its sites. A learned potential took the relaxation's first steps, and DFT finished it."]}, "run_times": {"this_property": ["r²SCAN single point, 2 runs (10 atoms): 22 s (36 k-points, spin-polarised) and 80 s (180 k-points) on 4 vCPUs.", "r²SCAN relaxation (10 atoms, 36 k-points, 5 steps): 20 s on 4 vCPUs (Intel Xeon 6975P-C).", "r²SCAN single point with band energies, 2 runs (10 atoms, 36 k-points): 6 s (bands at 5 k-points) and 14 s (bands at 68 k-points) on 4 vCPUs (AMD EPYC).", "The learned potential PET-MAD, first guess at the structure, which DFT may not use (10 atoms): 12 s on 4 vCPUs (AMD EPYC).", "r²SCAN single point, 4 runs (10 atoms): from 18 s (36 k-points, spin-polarised) to 24 s (80 k-points) on 4 vCPUs (AMD EPYC), summing to 84 s.", "r²SCAN relaxation (10 atoms, 36 k-points, 5 steps): 17 s on 4 vCPUs (AMD EPYC).", "r²SCAN relaxation (100 atoms, 2×2×2 k-mesh, 6 steps): 3.0 min on 16 vCPUs (AMD EPYC).", "r²SCAN single point with band energies, 4 runs (10 atoms): from 9 s (10 k-points, bands at 4 k-points) to 21 s (36 k-points, bands at 68 k-points) on 4 vCPUs (AMD EPYC), summing to 54 s.", "r²SCAN single point with band energies (100 atoms, 1 k-point, bands at 4 k-points): 72 s on 16 vCPUs (AMD EPYC).", "The learned potential PET-MAD, relaxations of the shaken end members, with the choice of their supercell (100 atoms): 51 s on 4 vCPUs (AMD EPYC).", "HSE06 single point with band energies, 4 runs (10 atoms, bands at 4 k-points): from 20 s to 28 s (both of those: 10 k-points) on 16 vCPUs (AMD EPYC), summing to 1.7 min.", "icet and the learned potential PET-MAD, search for a special quasirandom structure, and its relaxation to start DFT from (100 atoms): 31 s on 4 vCPUs (AMD EPYC).", "r²SCAN+SOC single point with band energies, 2 runs (10 atoms, 10 k-points, bands at 4 k-points): 23 to 31 s each on 4 vCPUs (AMD EPYC).", "HSE06 single point with unfolded bands (100 atoms, 1 k-point, bands at 3 k-points): 63 min on 32 vCPUs (AMD EPYC).", "Together these used 36 vCPU-hours.", "Its runs, timed or not, include those on its pure end members."]}}